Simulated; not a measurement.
{"formula": "Na3Cu3P2", "space_group": "R-3m", "property": "spin–orbit splittings at the band edges", "method": {"name": "r²SCAN with spin–orbit coupling", "program": "dft", "known_error": "In our tests on 11 semiconductors with no atom heavier than tellurium, r²SCAN's split-off energies were typically 5% under the measured ones (in Carrier and Wei, arXiv:cond-mat/0403409), while its gaps are usually too narrow, and its spin splittings have had only one test against measurement (Sakano et al., arXiv:1205.3005)."}, "notes": ["The bands, and so the gap, were made self-consistent with spin–orbit coupling, with no atom moved.", "The crystal has an inversion, which with time reversal keeps every level twofold, so no band's spins are split.", "Coordinates of k are in the reciprocal axes of the conventional cell."], "structure": {"cell": {"a": 5.162, "c": 19.011}, "sites": [["Na", "3a", 0, 0, 0], ["Na", "6c", 0, 0, 0.4075], ["Cu", "9d", 0.5, 0, 0.5], ["P", "6c", 0, 0, 0.2547]], "relaxed_in": "r²SCAN", "starting_structure": "a calculated one, made by putting other elements into a structure from the Materials Project or the Crystallography Open Database and relaxing it with the learned potential PET-OMat"}, "values": {"r²SCAN_gap_without_the_coupling_eV": 0.55, "r²SCAN_gap_with_the_coupling_eV": 0.53, "valence_top_at": "zone-boundary point k = (0, 0, 1.5)", "conduction_bottom_at": "Γ", "valence_spin_splitting_meV": 0, "valence_spin_splitting_coefficient_α_eV_Å": 0, "conduction_spin_splitting_meV": 0, "conduction_spin_splitting_coefficient_α_eV_Å": 0}, "ground_state": {"method": "r²SCAN", "program": "dft", "energy_above_hull_meV_per_atom": 0, "magnetic_order": "none"}, "notes_on_the_results": {"notes": ["Without the coupling, neither edge is a threefold level that lies clear of the other bands, so no split-off energy is given.", "The remaining notes are on the crystal's structure and ground state.", "At its size, the gap in r²SCAN is typically 20 to 40% too narrow, by our tests, and can be under half the real one."]}, "run_times": {"this_property": ["r²SCAN+SOC single point with band energies (8 atoms, 108 k-points, with a search for the band edges over many further k-points): 8 s on 16 vCPUs (Intel Xeon)."]}}